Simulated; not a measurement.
{"formula": "Li(O2)4", "space_group": "R-3m", "property": "magnetic ordering temperature, exchange couplings and magnons", "method": {"name": "r²SCAN linear response, with a classical Monte Carlo", "program": "The DFT code and UppASD 6.0.2", "known_error": "Our tests had too few crystals with such spins to give its error, but a weak ferromagnet's temperature can be over ten times too high."}, "notes": ["These values belong to the calculated collinear order, which may well not be the real one, and another order would have others.", "The spins are turned slightly, with all the electrons free to relax, and the energy is mapped on E = −Σ J e·e over pairs of unit vectors, so a positive J favours parallel spins.", "The response is on a k-mesh of 252 points, with 102 empty bands and a smearing of 0.05 eV.", "The Curie–Weiss temperature is much rougher than an ordering temperature, and can have the wrong sign where couplings compete.", "An element's sites are numbered as they come in the structure.", "The remaining notes are on the crystal's structure and ground state.", "r²SCAN+rVV10 can give a metal moments that are too large, or that the real one lacks, and can choose the wrong order."], "caution": "Some of these results are doubtful; see the notes after them.", "values": {"curie_temperature_K": null}, "structure": {"cell": {"a": 5.662, "c": 11.28}, "sites": [["Li", "3a", 0, 0, 0], ["O", "6c", 0, 0, 0.4467], ["O", "18h", 0.1653, 0.8347, 0.7784]], "relaxed_in": "r²SCAN+rVV10", "starting_structure": "a calculated one from the Materials Project"}, "ground_state": {"method": "r²SCAN+rVV10", "program": "dft", "energy_above_hull_meV_per_atom": 44, "magnetic_order": "ferrimagnetic", "kind_of_order_is_decided_in_this_method": false}, "notes_on_the_results": {"notes": ["None of the figures below is given as a value, since its spins lie on molecules or small clusters, whose atoms turn together, and the model takes each atom for a spin of its own.", "An oxide or a halide without a gap is often a false metal, whose couplings can be far from the real crystal's.", "In this calculation it is a metal. Its spins are O2 0.79 and O1 0.88 μB, with what they induce around them.", "The chief couplings in meV, each with the first atom's number of such neighbours and how their spins lie: O1–O1 +741.0 (1 at 1.20 Å, parallel); O2–O2 +624.5 (1 at 1.24 Å, parallel), +5.0 (2 at 2.81 Å, parallel), +5.8 (2 at 2.85 Å, parallel), +0.22 (2 at 3.01 Å, parallel); O2–O1 +0.02 to +0.09 (2 at 2.83 Å, opposed), −16.5 (2 at 3.08 Å, opposed).", "All of one atom's couplings add up to: O2 +667, O1 +841 meV. In such a sum each counts as positive where it favours this order. The model fades them out between 7 and 14 Å, and each sum is of the faded ones, though the chief couplings are given whole. In the model, parallel spins lie 47 meV per spin above this order, with the structure held.", "In the model this order is stable against every small turn, so no spiral, canting or other order lies lower.", "In a classical Monte Carlo (UppASD) it orders at 237 K, against 2970 K in mean field. In one direction its order has next to no stiffness, since its layers or chains are hardly coupled or since couplings cancel, and a lone layer or chain of such spins never quite orders. So the Monte Carlo's figure is only an estimate: the temperature at which the order spreads across the finite sample that was simulated, or across one of its layers. Whether and where the real crystal orders would depend on its anisotropy and on quantum fluctuations, which are left out. The Curie–Weiss temperature is +2390 K. In a ferrimagnet the Curie–Weiss temperature describes only the susceptibility far above the transition, and says little about the transition itself.", "Magnons, by UppASD's linear spin-wave theory without anisotropy: their band is 3590 meV wide, and the stiffness D of ħω = Dq² is 158 meV Å², the geometric mean of three principal values that run from 22 to 430. That is an exchange stiffness A of 1.8 pJ/m. The higher magnons would be broadened by the electrons' spin flips.", "The remaining notes are on the crystal's structure and ground state.", "The crystal's relaxation began in space group P1 with 9 atoms in the primitive cell, and ended within 0.03 Å of the higher symmetry of space group R-3m.", "The crystal's strongest bonds, judged by their lengths, formed chains before its relaxation, and now form a three-dimensional network.", "Learned potentials relaxed some other structures of this formula and put them higher, and DFT didn't calculate them, so one may still be lower.", "The magnetic order is undecided, since the lowest states are too close to rank with confidence.", "The crystal's O₂ or O₃ groups have unpaired electrons, which r²SCAN+rVV10 spreads into a band. The superoxides of K, Rb and Cs are really insulators (Kováčik et al., 2012, arXiv:1206.1423), and this crystal may well be one too."]}, "run_times": {"this_property": ["r²SCAN single point (9 atoms, 150 k-points, spin-polarised, light settings): 8 s on 4 vCPUs (AMD EPYC).", "r²SCAN single point with exchange couplings (9 atoms, 252 k-points, spin-polarised): 7.2 min on 16 vCPUs (AMD EPYC).", "UppASD, classical Heisenberg Monte Carlo temperature scan with the model's ground state and spin waves (8 spins and 3,518 couplings per cell, supercells of some thousands of spins): 26 s on 16 vCPUs (AMD EPYC).", "Together these used 2.0 vCPU-hours."]}}